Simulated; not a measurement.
{"formula": "VMoNi2", "space_group": "P4/mmm", "property": "orbital make-up of the electronic states", "method": {"name": "r²SCAN, with Löwdin's projections of the states", "program": "our DFT code", "known_error": "In our tests on 61 crystals, our DFT code and VASP agreed within 0.05 eV on a centre and 1 point on a share nine times in ten, but another choice of orbitals often changes a share by 10 to 60% of itself, and typically moves a centre by 0.1 eV, or by 0.3 for an early metal's d and 0.7 for a metal's p."}, "notes": ["Our DFT code projects the states on free atoms' orbitals, made orthogonal by Löwdin's method, and our own script averages over energy, so counts and shares are approximate.", "A shell's centre is the mean energy of the middle 80% of its filled states, over all its element's atoms, and its marks are the means around their 10% and 90% points. Its count includes its share of the bonds, so a formally empty shell has one too.", "Energies are from the Fermi level, and states are counted down to −12 eV, or −17 for V 3d and Mo 4d. A shell may have gaps between its marks, so its centre is a mean and needn't be a level. Weight in a distant band can pull a mark far out, and the centre too.", "Densities of states are of both spins, and are converged to about 5%, except beside narrow peaks and in dips. Those at the Fermi level are averaged over about 0.1 eV, so beside a steep edge they take in its tail.", "The rest of the states lies in shells that aren't named, such as most elements' outer s, or in no orbital, as between the atoms. Most metals' empty p shells aren't projected on, so their neighbours' counts and shares take in part of that weight."], "values": {"filled_shells": {"V 3d": {"electrons_per_atom": 3.9, "centre_eV": -2.16, "lower_mark_eV": -4.5, "upper_mark_eV": -0.5}, "Mo 4d": {"electrons_per_atom": 5.5, "centre_eV": -2.9, "lower_mark_eV": -5.0, "upper_mark_eV": -0.7}, "Ni 3d": {"electrons_per_atom": 8.8, "centre_eV": -2.44, "lower_mark_eV": -4.0, "upper_mark_eV": -1.0}}, "states_at_the_fermi_level_per_eV_per_atom": 0.7, "mean_states_per_eV_per_atom_in_ranges_from_the_fermi_level": {"−1.5 to 0 eV": 1.12, "−0.3 to 0 eV": 0.74, "0 to 0.3 eV": 0.91, "0 to 1.5 eV": 0.83}, "shares_at_the_fermi_level_percent": {"Ni 3d": 44, "Mo 4d": 25, "V 3d": 25, "the rest": 6}, "states_at_the_fermi_level_per_eV_per_atom_of_its_element": {"V 3d": 0.71, "Mo 4d": 0.71, "Ni 3d": 0.61}}, "structure": {"cell": {"a": 3.609, "c": 3.757}, "sites": [["V", "1a", 0, 0, 0], ["Mo", "1c", 0.5, 0.5, 0], ["Ni", "2e", 0, 0.5, 0.5]], "relaxed_in": "r²SCAN", "starting_structure": "a calculated one from the Alexandria database"}, "ground_state": {"method": "r²SCAN", "program": "our DFT code", "energy_above_hull_meV_per_atom": 98, "magnetic_order": "none"}, "notes_on_the_results": {"notes": ["Within 1.5 eV of the Fermi level the density of states, per eV and atom and averaged over about 0.1 eV, is highest (2.09) at the lower end of that range. Within 1.5 eV of the Fermi level it is lowest (0.40) at +1.20 eV."]}, "run_times": {"this_property": ["Our DFT code, r²SCAN single point with density of states (4 atoms, 10×10×10 k-mesh, 18×18×18 k-mesh for the density of states): 36 s on 4 vCPUs (Intel Xeon)."]}}